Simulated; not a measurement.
{"formula": "CoZn", "space_group": "Pmma", "property": "orbital make-up of the electronic states", "method": {"name": "r²SCAN, with Löwdin's projections of the states", "program": "our DFT code", "known_error": "In our tests on 61 crystals, our DFT code and VASP agreed within 0.05 eV on a centre and 1 point on a share nine times in ten, but another choice of orbitals often changes a share by 10 to 60% of itself, and typically moves a centre by 0.1 eV, or by 0.3 for an early metal's d and 0.7 for a metal's p."}, "notes": ["Our DFT code projects the states on free atoms' orbitals, made orthogonal by Löwdin's method, and our own script averages over energy, so counts and shares are approximate.", "A shell's centre is the mean energy of the middle 80% of its filled states, over all its element's atoms, and its marks are the means around their 10% and 90% points. Its count includes its share of the bonds, so a formally empty shell has one too.", "In our tests against measurement (in arXiv:1505.05245 and arXiv:2007.11150), r²SCAN put the d states of Zn and Cd 1.6 to 3.2 eV too high.", "Energies are from the Fermi level, and states are counted down to −12 eV, or −17 for Zn 3d. A shell may have gaps between its marks, so its centre is a mean and needn't be a level. Weight in a distant band can pull a mark far out, and the centre too.", "Densities of states are of both spins, and are converged to about 5%, except beside narrow peaks and in dips. Those at the Fermi level are averaged over about 0.1 eV, so beside a steep edge they take in its tail.", "The rest of the states lies in shells that aren't named, such as most elements' outer s, or in no orbital, as between the atoms. Most metals' empty p shells aren't projected on, so their neighbours' counts and shares take in part of that weight.", "The remaining notes are on the crystal's structure and ground state.", "r²SCAN puts the magnetic metals Cr, Fe and Co too low in energy beside many of their compounds, so one that has been made can seem unstable, most of all where that element is among its competing phases.", "r²SCAN can give a metal moments that are too large, or that the real one lacks, and can choose the wrong order."], "caution": "The crystal's structure or ground state is in some doubt; see the notes after the results.", "values": {"filled_shells": {"Co 3d": {"electrons_per_atom": 7.9, "centre_eV": -2.67, "lower_mark_eV": -4.5, "upper_mark_eV": -0.9}, "Zn 3d": {"electrons_per_atom": 10.0, "centre_eV": -7.8, "lower_mark_eV": -8.4, "upper_mark_eV": -7.1}}, "states_at_the_fermi_level_per_eV_per_atom": 0.67, "mean_states_per_eV_per_atom_in_ranges_from_the_fermi_level": {"−1.5 to 0 eV": 0.61, "−0.3 to 0 eV": 0.55, "0 to 0.3 eV": 0.88, "0 to 1.5 eV": 0.7}, "shares_at_the_fermi_level_percent": {"Co 3d": 83, "Zn 3d": 1, "the rest": 16}, "states_at_the_fermi_level_per_eV_per_atom_of_its_element": {"Co 3d": 1.12, "Zn 3d": 0.013}}, "structure": {"cell": {"a": 4.205, "b": 2.514, "c": 4.544}, "sites": [["Co", "2e", 0.25, 0, 0.1442], ["Zn", "2f", 0.25, 0.5, 0.6568]], "relaxed_in": "r²SCAN", "starting_structure": "a calculated one from the Open Quantum Materials Database"}, "ground_state": {"method": "r²SCAN", "program": "our DFT code", "energy_above_hull_meV_per_atom": 89, "magnetic_order": "antiferromagnetic"}, "notes_on_the_results": {"notes": ["Within 1.5 eV of the Fermi level the density of states, per eV and atom and averaged over about 0.1 eV, is highest (1.04) at +0.30 eV. It stays above half of that from −0.72 to +1.08 eV. Within 1.5 eV of the Fermi level it is lowest (0.30) at the upper end of that range.", "The remaining notes are on the crystal's structure and ground state.", "Another structure of this formula, one from Alexandria in space group P4/nmm, lies 28 meV per atom below the crystal."]}, "run_times": {"this_property": ["Our DFT code, r²SCAN single point with density of states (8 atoms, 504 k-points, 3,328-point k-mesh for the density of states, spin-polarised): 47 s on 16 vCPUs (Intel Xeon)."]}}